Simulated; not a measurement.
{"formula": "MnInHfS3", "space_group": "Cmcm", "property": "lattice thermal conductivity", "of": {"temperature_K": 300}, "method": {"name": "the phonons' Boltzmann equation with three-phonon, four-phonon and isotope scattering but none by electrons or spins, and wave-like tunnelling between branches, on forces from r²SCAN", "program": "The DFT code, phono3py 4.13 and FourPhonon 1.3, with our own scripts for the force constants", "known_error": "In our test on six metals, against the lattice's part in published calculations that have the electrons' scattering, three came within 15% and three were about 2 to 4 times too high, and four carbides and nitrides that we checked for their high values were 4 to 9 times too high."}, "notes": ["The crystal is taken as perfectly ordered, and any mixing of its elements on one kind of site, as in a solid solution, would usually lower the conductivity, and greatly if their masses differ widely.", "The conductivity is a mean over directions, for the perfect lattice as it is at 0 K, whether or not that survives to this temperature.", "The force constants were fitted to the forces in 58 randomly displaced supercells, without the long-range forces of Born charges, which need a gap.", "The forces are those of the antiferromagnetic state that was calculated, at 0 K. Heat that the spins carry is left out, and so is their scattering of phonons. That scattering would lower the lattice's part, above all where the spins are disordered.", "In r²SCAN the crystal has no gap, or one of under 0.1 eV. Heat that electrons carry, which is most of a good metal's, is left out, and so is their scattering of phonons. In our test, InAs, InSb and black phosphorus, whose calculated gaps are under 0.1 eV, came within 13% of their measured conductivities. Cu, TiC and θ-TaN came within 15% of the lattice's part in published calculations that have that scattering, but W was 4 times as high. Al was about 2 to 3.5 times as high as published even without it. TiN, HfN, TaC and NbC, which were checked for their high values, were 4 to 9 times as high as published lattice parts.", "The strongest bonds set the cubic forces' share, which says little of a loosely held atom.", "The carriers' medians are weighted by the heat that each mode carries, and that of the free path needn't be the product of the other two. These medians follow whichever modes still carry the heat, so more scattering can raise them.", "The carriers' speed along a direction is only its part that way, and the figures that name no direction are of the mean.", "Branches are counted from the lowest at each wavevector.", "The phonons' mesh has 750 wavevectors, and a listed mode's share of the heat is that of all its equivalent wavevectors together. The modes nearest Γ also stand for the longer waves that the mesh misses, so their shares, and those of the lowest frequencies, depend on the mesh. The four-phonon rates are sampled at random, so the lifetime and share of a mode that is scattered mostly that way can be far off.", "Tunnelling between branches is in the conductivity, and is left out of the shares of the heat and of the medians.", "An element's sites are numbered in the order in which the structure lists them.", "The heat capacity and the diffusivity too are the vibrations' alone.", "The supercells' electrons are smeared by 0.2 eV, which weakens any anomaly that comes from the Fermi surface.", "Wavevectors q are in the reciprocal axes of the conventional cell. After ≡ comes the shortest equivalent one.", "The values leave out spin–orbit coupling.", "The remaining notes are on the crystal's structure and ground state.", "Without a U, r²SCAN can turn an insulating sulfide or selenide with moments into a metal, as r²SCAN did GaV₄S₈ in our tests, though most such metals had no gap in HSE06 either.", "r²SCAN can give a metal moments that are too large, or that the real one lacks, and can choose the wrong order."], "caution": "Some of these results are doubtful; see the notes after them.", "values": {"conductivity_W_per_m_K": 0.81, "conductivity_by_axis_W_per_m_K": {"a": 1.2, "b": 0.3, "c": 0.97}, "isotopically_pure_conductivity_W_per_m_K": 0.82, "conductivity_in_100_nm_grains_W_per_m_K": 0.71, "conductivity_by_axis_within_one_100_nm_grain_W_per_m_K": {"a": 1.1, "b": 0.23, "c": 0.82}, "frequency_below_which_heat_is_carried_in_100_nm_grains_cm-1": {"50%": 79, "90%": 273}, "percent_of_heat_by_the_lowest_three_branches_in_100_nm_grains": 26, "lattice_thermal_diffusivity_mm2_per_s": 0.44, "isochoric_heat_capacity_MJ_per_m3_K": 1.84, "heat_carriers": {"median_free_path_nm": 2.8, "median_speed_km_per_s": 1.6, "median_lifetime_ps": 1.9, "percent_of_heat_capacity_that_carries_half_the_heat": 3.4}, "heat_carriers_along_the_best_direction": {"median_speed_km_per_s": 1.5, "median_lifetime_ps": 1.6, "percent_of_heat_capacity_that_carries_half_the_heat": 3.0}, "heat_carriers_along_the_worst_direction": {"median_speed_km_per_s": 1.2, "median_lifetime_ps": 22, "percent_of_heat_capacity_that_carries_half_the_heat": 0.04}, "frequency_below_which_heat_is_carried_cm-1": {"50%": 67, "90%": 265}, "percent_of_heat_by_frequency_cm-1": {"0 to 50": 40, "50 to 100": 25, "100 to 150": 7, "150 to 200": 0, "200 to 250": 14, "250 to 300": 8, "300 to 350": 5, "over 350": 1}, "percent_of_heat_by_branch": {"1": 19, "2": 14, "3": 4, "4": 1, "5": 2, "6": 3, "7 to 36": 58}, "modes_that_carry_the_most_heat": [{"branch": 2, "at": "q = (0, 0, 1/5)", "equivalent_wavevectors": 2, "frequency_cm-1": 15, "speed_km_per_s": 2.2, "lifetime_ps": 69, "percent_of_heat": 4.6}, {"branch": 1, "at": "q = (0, 1/5, 1/5)", "equivalent_wavevectors": 4, "frequency_cm-1": 16, "speed_km_per_s": 2.0, "lifetime_ps": 48, "percent_of_heat": 4.4}, {"branch": 2, "at": "q = (1/15, 0, 0)", "equivalent_wavevectors": 2, "frequency_cm-1": 14, "speed_km_per_s": 2.1, "lifetime_ps": 41, "percent_of_heat": 2.4}, {"branch": 1, "at": "q = (1/15, 1/5, 0)", "equivalent_wavevectors": 4, "frequency_cm-1": 14, "speed_km_per_s": 2.0, "lifetime_ps": 28, "percent_of_heat": 2.3}, {"branch": 1, "at": "q = (0, 1/5, 0)", "equivalent_wavevectors": 2, "frequency_cm-1": 6, "speed_km_per_s": 1.1, "lifetime_ps": 180, "percent_of_heat": 2.2}, {"branch": 2, "at": "q = (1/15, 1/5, 0)", "equivalent_wavevectors": 4, "frequency_cm-1": 17, "speed_km_per_s": 2.0, "lifetime_ps": 18, "percent_of_heat": 1.4}, {"branch": 2, "at": "q = (0, 1/5, 1/5)", "equivalent_wavevectors": 4, "frequency_cm-1": 17, "speed_km_per_s": 1.9, "lifetime_ps": 16, "percent_of_heat": 1.2}, {"branch": 1, "at": "q = (1/15, 0, 0)", "equivalent_wavevectors": 2, "frequency_cm-1": 8, "speed_km_per_s": 1.4, "lifetime_ps": 46, "percent_of_heat": 1.2}], "heat_capacity_weighted_anharmonic_linewidth_percent_of_frequency": 7.3, "that_linewidth_without_four_phonon_scattering_percent": 3.7, "cubic_forces_at_classical_thermal_displacements_percent_of_harmonic": 21, "four_phonon_percent_of_heat_carrying_phonons_scattering": 26, "tunnelling_percent_of_conductivity": 17}, "structure": {"cell": {"a": 3.637, "b": 13.741, "c": 10.045}, "sites": [["Mn", "4c", 0, 0.4069, 0.25], ["In", "4c", 0, 0.7282, 0.25], ["Hf", "4a", 0, 0, 0], ["S", "4c", 0, 0.0295, 0.25], ["S", "8f", 0, 0.37, 0.0189]], "relaxed_in": "r²SCAN", "starting_structure": "a calculated one from the Open Quantum Materials Database"}, "ground_state": {"method": "r²SCAN", "program": "dft", "energy_above_hull_meV_per_atom": 121, "magnetic_order": "antiferromagnetic"}, "notes_on_the_results": {"notes": ["The conductivity would be 43% higher without four-phonon scattering, and 1% lower in the relaxation-time approximation.", "Our own correction for the longest sound waves, which phono3py's mesh samples poorly, gives 8% of the conductivity.", "The grains' walls are taken to scatter every phonon. The conductivity in grains includes 0.14 W/(m K) of tunnelling, which was calculated again with the walls' scattering added to the modes' widths. The values by axis within one grain include tunnelling.", "Tunnelling isn't calculated again for the mean values without four-phonon scattering and with one isotope of each element, but is held at 0.14 W/(m K).", "By the fitted force constants, the lowest optical mode at Γ is 34 cm⁻¹, moving the atoms mostly along a, with 97% of its kinetic energy on In; and the lowest mode of the waves that double the cell, at the zone-boundary point q = (1, 0, 0) ≡ (0, 1, 0), is 20 cm⁻¹, moving the atoms mostly along a, with 36% of its kinetic energy on In, 34% on Hf, 19% on S (12% on S2) and 11% on Mn. Under 40 cm⁻¹ the fit can be off by tens of cm⁻¹, and can hide a weak instability. A mode can be low because its atoms are heavy, so these shares needn't show which atom is held most loosely.", "At 300 K its phonons are strongly damped. Heat then also shifts their frequencies, which is left out, and can change the value by a third or more.", "A separate calculation of its harmonic spectrum, by frozen waves, found no imaginary mode at its own wavevectors.", "The remaining notes are on the crystal's structure and ground state.", "The crystal's relaxation moved far from the starting structure."]}, "run_times": {"this_property": ["Drawing of randomly displaced supercells: 2 s on 4 vCPUs (AMD EPYC).", "r²SCAN single point, 62 runs (spin-polarised): from 48 s (72 atoms, 14 k-points) to 11 min (120 atoms, 24 k-points) on 16 vCPUs, summing to 3.4 h.", "phono3py and FourPhonon, phonon Boltzmann transport with three-phonon scattering and randomly sampled four-phonon processes, after a fit of force constants to given forces (12 atoms, 750 three-phonon q-points): 2.8 min on 16 vCPUs (AMD EPYC).", "Together these used 55 vCPU-hours."]}}